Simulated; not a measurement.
{"formula": "LaGaOSe2", "space_group": "Pca2_1", "property": "band gap under pressure", "method": {"name": "r²SCAN, from cells of slightly less and more volume with the shape and atoms relaxed, at 0 K", "program": "dft", "known_error": "In our tests of r²SCAN on nine mostly stiff crystals without moments, the gap's dE/d ln V was on average 1.0 eV from the measured one and its dE/dP 7 meV per GPa, though a soft crystal's error per GPa can be many times that."}, "notes": ["The remaining notes are on the crystal's structure and ground state.", "The gap in r²SCAN is typically 20 to 30% too narrow, by our tests."], "values": {"gap_slope_with_pressure_meV_per_GPa": -83.9, "gap_slope_with_log_volume_eV": 4.66, "least_direct_gap_slope_with_log_volume_eV": 4.66, "hydrostatic_bulk_modulus_GPa": 55.5}, "structure": {"cell": {"a": 6, "b": 12.294, "c": 5.978}, "sites": [["La", "4a", 0.0025, 0.0953, 0], ["Ga", "4a", 0.0787, 0.3985, 0.4099], ["O", "4a", 0.2507, 0.9986, 0.7469], ["Se", "4a", 0.0068, 0.7795, 1.0021], ["Se", "4a", 0.0279, 0.4155, 1.0062]], "relaxed_in": "r²SCAN", "starting_structure": "a calculated one from the Materials Project"}, "ground_state": {"method": "r²SCAN", "program": "dft", "energy_above_hull_meV_per_atom": 0, "band_gap_eV": 2.07, "magnetic_order": "none"}, "notes_on_the_results": {"notes": ["With 2% less and more volume (steps of 0.02 in ln V), and the shape and atoms relaxed, the pressure changes by +1.16 and −1.06 GPa, which is a bulk modulus of 55.5 GPa. Each 1% of volume changes a by 0.32%, b by 0.42% and c by 0.27%.", "The r²SCAN gap changes by −93 meV when squeezed and by +94 meV when stretched, so dE/d ln V is 4.66 eV and dE/dP is −83.9 meV per GPa.", "The gap stays direct, so the least direct gap has nearly the same slope."]}, "run_times": {"this_property": ["r²SCAN relaxation in a fixed cell, 6 runs (20 atoms, 100 k-points): from 34 s (2 steps) to 84 s (5 steps) on 16 vCPUs (AMD EPYC), summing to 6.0 min.", "r²SCAN single point with band energies, 3 runs (20 atoms, 24 k-points, bands at 28 k-points): 19 to 26 s each on 16 vCPUs (AMD EPYC), summing to 68 s.", "Together these used 1.9 vCPU-hours."]}}